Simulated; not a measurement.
{"formula": "K2SnSb2Se6", "space_group": "P-3", "property": "spin–orbit splittings at the band edges", "method": {"name": "r²SCAN with spin–orbit coupling", "program": "dft", "known_error": "In our tests on 11 semiconductors with no atom heavier than tellurium, r²SCAN's split-off energies were typically 5% under the measured ones (in Carrier and Wei, arXiv:cond-mat/0403409), while its gaps are usually too narrow, and its spin splittings have had only one test against measurement (Sakano et al., arXiv:1205.3005)."}, "notes": ["The bands, and so the gap, were made self-consistent with spin–orbit coupling, with no atom moved.", "The crystal has an inversion, which with time reversal keeps every level twofold, so no band's spins are split.", "Coordinates of k are in the reciprocal axes of the conventional cell.", "The remaining notes are on the crystal's structure and ground state.", "Without spin–orbit coupling, a narrow gap in r²SCAN+rVV10 of a compound of Sb, Te, Hg or Tl can be too wide as well as too narrow."], "structure": {"cell": {"a": 7.176, "c": 7.472}, "sites": [["K", "2d", "1/3", "2/3", 0.429], ["Sn", "1a", 0, 0, 0], ["Sb", "2d", "1/3", "2/3", 0.962], ["Se", "6g", 0.0807, 0.3283, 0.7748]], "relaxed_in": "r²SCAN+rVV10", "starting_structure": "a calculated one, made by putting other elements into a structure from the Materials Project or the Crystallography Open Database and relaxing it with the learned potential PET-OMat"}, "values": {"r²SCAN_gap_without_the_coupling_eV": 0.89, "r²SCAN_gap_with_the_coupling_eV": 0.89, "valence_top_at": "near k = (0.29, −0.06, 0.42)", "conduction_bottom_at": "Γ", "valence_spin_splitting_meV": 0, "valence_spin_splitting_coefficient_α_eV_Å": 0, "conduction_spin_splitting_meV": 0, "conduction_spin_splitting_coefficient_α_eV_Å": 0}, "ground_state": {"method": "r²SCAN+rVV10", "program": "dft", "energy_above_hull_meV_per_atom": 8, "magnetic_order": "none"}, "notes_on_the_results": {"notes": ["Without the coupling, neither edge is a threefold level that lies clear of the other bands, so no split-off energy is given."]}, "run_times": {"this_property": ["r²SCAN single point, 2 runs (11 atoms): 12 s (36 k-points) and 19 s (135 k-points) on 4 vCPUs (Intel Xeon).", "r²SCAN single point with band energies, 4 runs (11 atoms, 81 k-points): from 7 s (bands at 4 k-points) to 36 s (bands at 42 k-points) on 4 vCPUs, summing to 86 s.", "r²SCAN+SOC single point with band energies (11 atoms, 4×4×4 k-mesh, with a search for the band edges over many further k-points): 25 s on 16 vCPUs (Intel Xeon).", "Together these used 14 vCPU-minutes."]}}